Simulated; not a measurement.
{"formula": "Fe5Rh", "space_group": "P4/mmm", "property": "Bader charges", "method": {"name": "r²SCAN, with Bader's analysis of the density", "program": "our DFT code", "known_error": "In our tests on over 100 crystals, our DFT code's and VASP's mean charges of an element differed by 0.01 e in the median, and by about 0.3 e at most, in perchlorates, where our DFT code's match a calculation with all the electrons."}, "notes": ["Sites are numbered by element in the order of the structure's list, and are given only where an element's atoms differ by 0.05 e or more.", "A Bader charge is not an oxidation state: in a salt it's usually smaller, and in an alloy it also counts how the atoms share the space.", "Our own script averages the atoms' charges, and gives any maximum of the density on a bond between two like atoms of a non-metal or metalloid to those atoms.", "Electrons between the atoms, as in an electride, count as an atom's unless the density has a maximum there.", "The remaining notes are on the crystal's structure and ground state.", "r²SCAN can give a metal moments that are too large, or that the real one lacks, and can choose the wrong order."], "caution": "The crystal's structure or ground state is in some doubt; see the notes after the results.", "structure": {"cell": {"a": 2.906, "c": 8.733}, "sites": [["Fe", "1a", 0, 0, 0], ["Fe", "2g", 0, 0, 0.3241], ["Fe", "2h", 0.5, 0.5, 0.1608], ["Rh", "1d", 0.5, 0.5, 0.5]], "relaxed_in": "r²SCAN", "starting_structure": "a calculated one from the Alexandria database"}, "values": {"mean_charges_e": {"Fe": 0.14, "Rh": -0.7}, "charges_of_unlike_sites_e": {"Fe1": 0.02, "Fe2": 0.33, "Fe3": 0.01}, "mean_basin_volumes_Å3": {"Fe": 11.5, "Rh": 16.1}}, "ground_state": {"method": "r²SCAN", "program": "our DFT code", "energy_above_hull_meV_per_atom": 0, "magnetic_order": "ferromagnetic"}, "notes_on_the_results": {"notes": ["The remaining notes are on the crystal's structure and ground state.", "The ground state leaves out spin–orbit coupling, which is strong on Rh, and can change or remove the moments, and with them the order and any gap."]}, "run_times": {"this_property": ["Our DFT code, r²SCAN single point with Bader charges (6 atoms, 1,152 k-points, spin-polarised): 55 s on 4 vCPUs (AMD EPYC)."]}}